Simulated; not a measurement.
{"formula": "Pt2Cu2ZnGa2", "space_group": "C2/m", "property": "electric field gradients and quadrupole couplings", "method": {"name": "r²SCAN", "program": "dft", "known_error": "These runs use's own PAW data, which differ from the ground state's."}, "notes": ["The gradients are for atoms at rest. Vzz is the tensor's principal value of largest size. A coupling is the size of eQVzz/h, for the isotope's tabulated quadrupole moment Q (Stone, IAEA, INDC(NDS)-0833, 2021).", "Spin–orbit coupling is left out, which can move the gradients at and beside Pt. In our tests it moved some heavy elements' by next to nothing, and Bi's in Bi₂Se₃ by over half.", "We haven't compared a gradient at Pt with measurement, so the known error doesn't cover it."], "caution": "Some of these results are doubtful; see the notes after them.", "structure": {"cell": {"a": 7.96, "b": 3.857, "c": 6.4, "beta": 100.98}, "sites": [["Pt", "4i", 0.283, 0, 0.841], ["Cu", "4i", 0.1367, 0, 0.4239], ["Zn", "2a", 0, 0, 0], ["Ga", "4i", 0.4224, 0, 0.2853]], "relaxed_in": "r²SCAN", "starting_structure": "a calculated one from the Alexandria database"}, "values": {"sites": {"Pt": {"Vzz_1e21_V_per_m2": 9.76, "asymmetry": 0.96, "Vzz_axis": "at 49° to its shortest bond (to Ga)"}, "Cu": {"Vzz_1e21_V_per_m2": -2.64, "asymmetry": 0.85, "isotope": "63Cu", "quadrupole_coupling_size_MHz": 14.0, "highest_NQR_line_MHz": 7.82}, "Zn": {"Vzz_1e21_V_per_m2": -4.32, "asymmetry": 0.72, "isotope": "67Zn", "quadrupole_coupling_size_MHz": 12.7, "highest_NQR_line_MHz": 3.53}, "Ga": {"Vzz_1e21_V_per_m2": 5.91, "asymmetry": 0.26, "isotope": "69Ga", "quadrupole_coupling_size_MHz": 24.4, "highest_NQR_line_MHz": 12.3}}}, "ground_state": {"method": "r²SCAN", "program": "dft", "energy_above_hull_meV_per_atom": 62, "magnetic_order": "none"}, "notes_on_the_results": {"notes": ["By Löwdin's projections in the DFT code, Pt's d orbitals hold 9.16 electrons, and dxy + dx²−y² − (dxz + dyz)/2 − dz² is 0.00, with z along the axis of Vzz. These counts move charge from anions to cations, so they compare only between sites with like neighbours, and to about 0.03 electron. A positive imbalance makes Vzz more positive, but uneven p orbitals, which aren't counted, often outweigh it.", "The gradient at Pt is what is left of large parts that cancel.", "At Cu, Zn and Ga, a coarser mesh of k-points may change the gradient by up to a quarter, or by 0.04 × 10²¹ V/m² where it is small.", "Where the asymmetry is near 1, Vzz's sign and axis say little."]}, "run_times": {"this_property": ["r²SCAN single point with electric field gradients (7 atoms, 4,608 k-points): 57 s on 16 vCPUs (Intel Xeon).", "r²SCAN single point with electric field gradients on a coarser k-mesh as a check (7 atoms, 1,920 k-points): 99 s on 4 vCPUs (Intel Xeon).", "r²SCAN single point (7 atoms, 1,024 k-points): 16 s on 16 vCPUs (AMD EPYC).", "Together these used 26 vCPU-minutes."]}}